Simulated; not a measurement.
{"material": "amorphous La₀.₆Hf₀.₄O₁.₇ on Si₃Ge", "family": "amorphous insulators on silicon, germanium and other cubic channels", "design": {"channel": "Si3Ge", "host": "La", "guest": "Hf", "share": 0.4, "nitrogen": 0}, "what": "one periodic stack of amorphous La₀.₆Hf₀.₄O₁.₇ and Si₃Ge(001), with two interfaces", "formula": "Hf16La24Ge24O84Si64", "method": "A stack is periodic, with two abrupt interfaces on Si₃Ge(001), and has no native oxide, interlayer, hydrogen or fixed charge. The insulator has just enough extra anions to take the electrons of the faces' cut bonds. The channel is an unstrained, ordered cell of eight atoms, and not a random alloy. The insulator was melted and quenched between the faces by the learned potential PET-MAD, with every mass set to 25 u, under restraints that keep the channel whole, its back bonds free of anions, the anions apart and the film unpolarised. Then r²SCAN relaxed it for up to about eight steps at one k-point, with the channel's inner planes held, and lined up the two sides by the potentials at their atoms. The insulator's edges are medians over 6 cells of the glass alone, which PET-MAD quenched and r²SCAN relaxed. They are from PBE0 with 1/ε∞ of exact exchange, in one snapshot of PET-MAD's zero-point and 300 K vibrations. The channel's edges are HSE06's at r²SCAN's lattice, with the valence edge raised as spin–orbit coupling raises r²SCAN's. The code is our DFT code, but for the channel's lattice and spin–orbit shift and the glass's ε∞, which are VASP's.", "check_against_measurements": {"summary": "This method failed its check, against internal photoemission from one group on 12 channels and photoemission from seven groups on silicon. Between channels, a change in the insulator's conduction edge over the channel's valence edge was 0.68 eV off (root mean square), where 0.5 was allowed and predicting no change gives 0.70. A change of insulator was 0.69 eV off for electrons, against 0.64, and 0.87 for holes, against 0.92. Without silica, both were about twice as far off as predicting no change. Against internal photoemission, the conduction edges of insulators other than silica lay 0.5 eV too low on silicon, on average, and 0.5 eV too high on germanium. Barriers for holes were 0.7 eV too high on average, and Al₂O₃'s and HfO₂'s on silicon 0.9 to 2.3 eV too high. Nine of the alloy channels weren't compared, SiGe among them. The channel's gap, which the barrier for electrons subtracts, is unchecked, as are the density, the permittivity and the bonds.", "properties": {}}, "caveats": ["The potential feels no long-range field, and it sets where the ions near the interface end up, and so the interface's dipole. Melting eight pairs again in r²SCAN moved their mean barriers by up to 0.7 eV, and the standard errors leave that out.", "A stack has a gap if r²SCAN gives it over 0.3 eV at its one k-point. The others are averaged in, and the mean is unsound if they are the majority.", "By our own rule, a cell is partly crystallised if its cations' strongest Bragg peak is over half a perfect crystal's. Glassy ones have 0.15 to 0.4 of it, and some lie between.", "The hybrid's gaps of these glasses can miss those of real films by about 2 eV either way. Silica's is 9.9 eV against a measured 8.9 (Afanas'ev and Stesmans, 2000)."], "against_photoemission": "This very pair wasn't compared. In the check's AlLaO₃ on Si, the insulator's conduction edge over the channel's valence edge is within 0.1 eV of one group's measured value, and the barrier for holes is 0.36 eV above what follows from that group's gap of the insulator. In the check's LaLuO₃ on Si, the insulator's conduction edge over the channel's valence edge is 0.12 eV below one group's measured value, and the barrier for holes is 0.21 eV above what follows from that group's gap of the insulator. In the check's LaScO₃ on Si, the insulator's conduction edge over the channel's valence edge is 0.18 eV below one group's measured value, and the barrier for holes is within 0.1 eV of what follows from that group's gap of the insulator. This design may miss by another amount.", "this_stack": {"electron_barrier_ev": 2.638, "hole_barrier_ev": 2.116, "r2scan_gap_at_one_k_point_ev": 0.269}, "mean_of_all_stacks": {"electron_barrier_ev": 2.049, "hole_barrier_ev": 2.704, "percent_with_a_gap": 90.0}, "partly_crystallised": false, "strongest_bragg_peak_of_the_cations": 0.342, "mean_atom_of_the_channel_faces": {"bonds_to_insulator_anions": 1.875, "bonds_to_insulator_cations": 0.0, "bonds_along_the_face": 0.125, "share_with_under_four_bonds": 0.062}, "largest_force_left_ev_angstrom": 0.644, "quench_ps": 13.8, "structure_from_learned_potential": {"lattice_angstrom": [[10.99, 0.0, 0.0], [0.0, 10.99, 0.0], [0.0, 0.0, 31.844]], "sites_fractional": [["Si", 0.0286, 0.0248, 0.4333], ["Si", 0.2269, 0.2409, 0.4341], ["Si", 0.977, 0.4892, 0.4377], ["Si", 0.2667, 0.755, 0.4348], ["Si", 0.473, 0.9634, 0.435], ["Si", 0.7834, 0.266, 0.4254], ["Si", 0.5353, 0.4983, 0.4362], ["Si", 0.7316, 0.7191, 0.4344], ["Ge", 0.1164, 0.3795, 0.3907], ["Si", 0.3733, 0.1234, 0.3936], ["Ge", 0.1288, 0.8703, 0.391], ["Si", 0.3832, 0.6149, 0.3939], ["Ge", 0.6286, 0.3674, 0.3868], ["Si", 0.8907, 0.1239, 0.3859], ["Ge", 0.6216, 0.8646, 0.3914], ["Si", 0.8761, 0.6222, 0.3893], ["Si", 0.0038, 0.2528, 0.3434], ["Ge", 0.2517, 0.0011, 0.3461], ["Si", 0.9992, 0.7498, 0.3466], ["Ge", 0.252, 0.5009, 0.3475], ["Si", 0.4956, 0.2433, 0.3467], ["Ge", 0.7497, 0.9981, 0.3471], ["Si", 0.4968, 0.7433, 0.3464], ["Ge", 0.7511, 0.5013, 0.344], ["Si", 0.1236, 0.1264, 0.302], ["Si", 0.3764, 0.3736, 0.302], ["Si", 0.1236, 0.6264, 0.302], ["Si", 0.3764, 0.8736, 0.302], ["Si", 0.6236, 0.1264, 0.302], ["Si", 0.8764, 0.3736, 0.302], ["Si", 0.6236, 0.6264, 0.302], ["Si", 0.8764, 0.8736, 0.302], ["Si", 0.9986, 0.0014, 0.2598], ["Si", 0.2514, 0.2486, 0.2598], ["Si", 0.9986, 0.5014, 0.2598], ["Si", 0.2514, 0.7486, 0.2598], ["Si", 0.4986, 0.0014, 0.2598], ["Si", 0.7514, 0.2486, 0.2598], ["Si", 0.4986, 0.5014, 0.2598], ["Si", 0.7514, 0.7486, 0.2598], ["Ge", 0.1236, 0.3736, 0.2167], ["Si", 0.3764, 0.1264, 0.2167], ["Ge", 0.1236, 0.8736, 0.2167], ["Si", 0.3764, 0.6264, 0.2167], ["Ge", 0.6236, 0.3736, 0.2167], ["Si", 0.8764, 0.1264, 0.2167], ["Ge", 0.6236, 0.8736, 0.2167], ["Si", 0.8764, 0.6264, 0.2167], ["Si", 0.9986, 0.2486, 0.1726], ["Ge", 0.2514, 0.0014, 0.1726], ["Si", 0.9986, 0.7486, 0.1726], ["Ge", 0.2514, 0.5014, 0.1726], ["Si", 0.4986, 0.2486, 0.1726], ["Ge", 0.7514, 0.0014, 0.1726], ["Si", 0.4986, 0.7486, 0.1726], ["Ge", 0.7514, 0.5014, 0.1726], ["Si", 0.1236, 0.1264, 0.1294], ["Si", 0.3764, 0.3736, 0.1294], ["Si", 0.1236, 0.6264, 0.1294], ["Si", 0.3764, 0.8736, 0.1294], ["Si", 0.6236, 0.1264, 0.1294], ["Si", 0.8764, 0.3736, 0.1294], ["Si", 0.6236, 0.6264, 0.1294], ["Si", 0.8764, 0.8736, 0.1294], ["Si", 0.9997, 0.9985, 0.0841], ["Si", 0.2503, 0.2483, 0.0865], ["Si", 0.0071, 0.4912, 0.0878], ["Si", 0.255, 0.7494, 0.0848], ["Si", 0.5068, 0.9937, 0.0895], ["Si", 0.7532, 0.2475, 0.0899], ["Si", 0.4962, 0.5092, 0.0851], ["Si", 0.75, 0.7513, 0.0858], ["Ge", 0.1242, 0.3643, 0.0397], ["Si", 0.3877, 0.1239, 0.0498], ["Ge", 0.1261, 0.8671, 0.0388], ["Si", 0.3925, 0.6472, 0.0374], ["Ge", 0.6265, 0.3719, 0.0485], ["Si", 0.8644, 0.1244, 0.044], ["Ge", 0.6146, 0.8685, 0.0401], ["Si", 0.8834, 0.6189, 0.0487], ["Si", 0.9679, 0.2532, 0.9974], ["Ge", 0.2875, 0.9887, 0.0024], ["Si", 0.0129, 0.7124, 0.0006], ["Ge", 0.2459, 0.5182, 0.9994], ["Si", 0.5332, 0.222, 0.008], ["Ge", 0.6875, 0.0577, 0.0021], ["Si", 0.4747, 0.7699, 0.9722], ["Ge", 0.7732, 0.4759, 0.005], ["O", 0.0597, 0.7315, 0.6591], ["O", 0.6991, 0.8158, 0.6022], ["O", 0.4187, 0.8335, 0.5887], ["Hf", 0.4119, 0.5575, 0.7168], ["O", 0.634, 0.1095, 0.8604], ["La", 0.4877, 0.4809, 0.9102], ["O", 0.3682, 0.2494, 0.792], ["O", 0.8499, 0.9, 0.7201], ["O", 0.9244, 0.7537, 0.9629], ["O", 0.4291, 0.5779, 0.8519], ["Hf", 0.9817, 0.3115, 0.683], ["O", 0.9818, 0.0622, 0.8748], ["O", 0.8914, 0.5995, 0.8049], ["O", 0.496, 0.8306, 0.8433], ["O", 0.5974, 0.0324, 0.5681], ["Hf", 0.046, 0.593, 0.7024], ["O", 0.1458, 0.9472, 0.7643], ["O", 0.2741, 0.3105, 0.4746], ["O", 0.9755, 0.9779, 0.4772], ["O", 0.4764, 0.4156, 0.6033], ["O", 0.5747, 0.6258, 0.5443], ["O", 0.2882, 0.7337, 0.8087], ["O", 0.7001, 0.1006, 0.651], ["Hf", 0.2549, 0.248, 0.8427], ["O", 0.4051, 0.6888, 0.9378], ["O", 0.8273, 0.8365, 0.8945], ["O", 0.9005, 0.6599, 0.5528], ["La", 0.6928, 0.8985, 0.8433], ["La", 0.3048, 0.7995, 0.8793], ["La", 0.9742, 0.3056, 0.796], ["La", 0.8755, 0.6875, 0.6221], ["La", 0.0485, 0.9489, 0.6938], ["O", 0.7433, 0.1892, 0.4662], ["La", 0.5424, 0.6199, 0.6172], ["O", 0.4206, 0.2845, 0.8744], ["Hf", 0.795, 0.501, 0.8534], ["O", 0.2828, 0.4594, 0.9501], ["O", 0.0753, 0.8397, 0.8432], ["La", 0.9162, 0.2116, 0.516], ["La", 0.3831, 0.0677, 0.5991], ["O", 0.7783, 0.7645, 0.4796], ["O", 0.862, 0.6354, 0.709], ["O", 0.37, 0.8594, 0.4472], ["O", 0.7571, 0.3912, 0.7996], ["O", 0.5154, 0.5144, 0.7697], ["La", 0.6983, 0.3161, 0.6259], ["La", 0.5798, 0.1822, 0.5131], ["Hf", 0.7554, 0.6939, 0.9283], ["Hf", 0.022, 0.0013, 0.8133], ["O", 0.4241, 0.7292, 0.7447], ["La", 0.4664, 0.1125, 0.9129], ["O", 0.9217, 0.941, 0.6293], ["O", 0.3633, 0.3822, 0.7056], ["O", 0.6141, 0.7844, 0.956], ["Hf", 0.8513, 0.7591, 0.7619], ["O", 0.5745, 0.5508, 0.6862], ["O", 0.5199, 0.4214, 0.479], ["Hf", 0.4892, 0.6808, 0.8043], ["O", 0.7933, 0.3229, 0.6981], ["O", 0.9617, 0.3976, 0.5447], ["O", 0.905, 0.6002, 0.8985], ["Hf", 0.2424, 0.79, 0.7483], ["O", 0.5744, 0.1715, 0.7484], ["O", 0.047, 0.7335, 0.7502], ["Hf", 0.0389, 0.0066, 0.5856], ["O", 0.123, 0.1367, 0.4468], ["O", 0.7363, 0.5226, 0.6067], ["O", 0.7027, 0.5403, 0.9612], ["Hf", 0.0075, 0.7815, 0.8975], ["La", 0.8082, 0.1933, 0.8983], ["La", 0.3812, 0.183, 0.7265], ["O", 0.9964, 0.1749, 0.9557], ["O", 0.4074, 0.9053, 0.9726], ["La", 0.5694, 0.2829, 0.8169], ["O", 0.6735, 0.6311, 0.8773], ["La", 0.3604, 0.4095, 0.5315], ["O", 0.9192, 0.3675, 0.8681], ["O", 0.8808, 0.1214, 0.7931], ["O", 0.1818, 0.994, 0.6247], ["La", 0.7195, 0.4948, 0.7367], ["O", 0.2619, 0.8586, 0.6909], ["O", 0.1588, 0.4075, 0.8331], ["O", 0.1615, 0.2583, 0.8992], ["O", 0.2215, 0.6046, 0.7301], ["O", 0.1228, 0.1618, 0.8096], ["O", 0.6749, 0.7317, 0.784], ["O", 0.8634, 0.046, 0.5589], ["O", 0.0911, 0.8538, 0.5604], ["La", 0.0858, 0.4497, 0.9118], ["O", 0.083, 0.1818, 0.5658], ["La", 0.999, 0.7659, 0.5012], ["O", 0.1275, 0.8913, 0.9253], ["Hf", 0.3284, 0.3811, 0.6413], ["O", 0.9127, 0.2716, 0.6249], ["O", 0.2782, 0.0608, 0.8749], ["La", 0.761, 0.515, 0.532], ["O", 0.1538, 0.2994, 0.6532], ["O", 0.6976, 0.0735, 0.9465], ["O", 0.1971, 0.705, 0.4751], ["O", 0.6356, 0.6067, 0.4465], ["O", 0.4015, 0.2075, 0.6494], ["Hf", 0.0583, 0.3513, 0.5946], ["La", 0.2404, 0.7728, 0.6233], ["O", 0.7226, 0.2982, 0.5503], ["La", 0.1116, 0.6053, 0.8127], ["O", 0.5325, 0.9932, 0.4801], ["Hf", 0.7486, 0.9913, 0.6053], ["O", 0.1404, 0.6471, 0.8856], ["O", 0.0058, 0.491, 0.6484], ["O", 0.3452, 0.5776, 0.6527], ["O", 0.0165, 0.428, 0.7331], ["O", 0.226, 0.4277, 0.5868], ["O", 0.88, 0.3665, 0.9801], ["O", 0.8719, 0.8861, 0.8053], ["O", 0.6709, 0.3772, 0.8788], ["O", 0.2576, 0.0923, 0.9621], ["Hf", 0.1292, 0.0819, 0.9151], ["O", 0.8709, 0.375, 0.4475], ["La", 0.7666, 0.1034, 0.7256], ["La", 0.5712, 0.8293, 0.5353], ["O", 0.5034, 0.2677, 0.9609], ["O", 0.9831, 0.1494, 0.7099], ["O", 0.1106, 0.6115, 0.9827], ["O", 0.4019, 0.2124, 0.549]]}, "structure_after_r2scan": {"lattice_angstrom": [[10.99, 0.0, 0.0], [0.0, 10.99, 0.0], [0.0, 0.0, 31.844]], "sites_fractional": [["Si", 0.0262, 0.0319, 0.4352], ["Si", 0.2335, 0.2409, 0.4341], ["Si", 0.975, 0.4885, 0.441], ["Si", 0.2619, 0.7591, 0.436], ["Si", 0.4671, 0.9693, 0.433], ["Si", 0.772, 0.2719, 0.4247], ["Si", 0.5286, 0.5073, 0.4347], ["Si", 0.7339, 0.7197, 0.4322], ["Ge", 0.1125, 0.3838, 0.3909], ["Si", 0.3716, 0.1244, 0.39], ["Ge", 0.1225, 0.8737, 0.3917], ["Si", 0.3769, 0.6194, 0.3934], ["Ge", 0.6214, 0.3741, 0.3852], ["Si", 0.8858, 0.128, 0.3873], ["Ge", 0.6225, 0.87, 0.3908], ["Si", 0.8793, 0.6207, 0.3878], ["Si", 0.0037, 0.2519, 0.3446], ["Ge", 0.2486, 0.9989, 0.3459], ["Si", 0.9992, 0.7501, 0.3462], ["Ge", 0.251, 0.5005, 0.3472], ["Si", 0.4956, 0.2443, 0.3453], ["Ge", 0.7515, 0.0004, 0.3469], ["Si", 0.4968, 0.7447, 0.347], ["Ge", 0.7523, 0.5023, 0.3439], ["Si", 0.1236, 0.1264, 0.302], ["Si", 0.3764, 0.3736, 0.302], ["Si", 0.1236, 0.6264, 0.302], ["Si", 0.3764, 0.8736, 0.302], ["Si", 0.6236, 0.1264, 0.302], ["Si", 0.8764, 0.3736, 0.302], ["Si", 0.6236, 0.6264, 0.302], ["Si", 0.8764, 0.8736, 0.302], ["Si", 0.9986, 0.0014, 0.2598], ["Si", 0.2514, 0.2486, 0.2598], ["Si", 0.9986, 0.5014, 0.2598], ["Si", 0.2514, 0.7486, 0.2598], ["Si", 0.4986, 0.0014, 0.2598], ["Si", 0.7514, 0.2486, 0.2598], ["Si", 0.4986, 0.5014, 0.2598], ["Si", 0.7514, 0.7486, 0.2598], ["Ge", 0.1236, 0.3736, 0.2167], ["Si", 0.3764, 0.1264, 0.2167], ["Ge", 0.1236, 0.8736, 0.2167], ["Si", 0.3764, 0.6264, 0.2167], ["Ge", 0.6236, 0.3736, 0.2167], ["Si", 0.8764, 0.1264, 0.2167], ["Ge", 0.6236, 0.8736, 0.2167], ["Si", 0.8764, 0.6264, 0.2167], ["Si", 0.9986, 0.2486, 0.1726], ["Ge", 0.2514, 0.0014, 0.1726], ["Si", 0.9986, 0.7486, 0.1726], ["Ge", 0.2514, 0.5014, 0.1726], ["Si", 0.4986, 0.2486, 0.1726], ["Ge", 0.7514, 0.0014, 0.1726], ["Si", 0.4986, 0.7486, 0.1726], ["Ge", 0.7514, 0.5014, 0.1726], ["Si", 0.1236, 0.1264, 0.1294], ["Si", 0.3764, 0.3736, 0.1294], ["Si", 0.1236, 0.6264, 0.1294], ["Si", 0.3764, 0.8736, 0.1294], ["Si", 0.6236, 0.1264, 0.1294], ["Si", 0.8764, 0.3736, 0.1294], ["Si", 0.6236, 0.6264, 0.1294], ["Si", 0.8764, 0.8736, 0.1294], ["Si", 0.9957, 0.0028, 0.0848], ["Si", 0.2497, 0.2507, 0.0872], ["Si", 0.0067, 0.4917, 0.0883], ["Si", 0.2478, 0.7545, 0.0858], ["Si", 0.5069, 0.9899, 0.0861], ["Si", 0.749, 0.2514, 0.0908], ["Si", 0.4947, 0.5094, 0.086], ["Si", 0.7521, 0.7488, 0.0852], ["Ge", 0.1247, 0.3681, 0.0399], ["Si", 0.3869, 0.1298, 0.0499], ["Ge", 0.119, 0.8756, 0.0394], ["Si", 0.3797, 0.6435, 0.0406], ["Ge", 0.6242, 0.3755, 0.0485], ["Si", 0.8636, 0.1336, 0.0453], ["Ge", 0.6521, 0.8874, 0.0334], ["Si", 0.8832, 0.6187, 0.0489], ["Si", 0.9665, 0.2625, 0.0001], ["Ge", 0.278, 0.9998, 0.0047], ["Si", 0.007, 0.7212, 0.002], ["Ge", 0.2358, 0.5236, 0.9992], ["Si", 0.5267, 0.2313, 0.0071], ["Ge", 0.6944, 0.0847, 0.9981], ["Si", 0.4567, 0.7661, 0.9829], ["Ge", 0.7708, 0.4799, 0.0056], ["O", 0.02, 0.7672, 0.6612], ["O", 0.6553, 0.841, 0.6005], ["O", 0.3744, 0.8701, 0.5889], ["Hf", 0.3708, 0.5873, 0.7173], ["O", 0.6051, 0.1277, 0.8585], ["La", 0.4727, 0.4965, 0.9103], ["O", 0.3353, 0.2746, 0.792], ["O", 0.8107, 0.9325, 0.7223], ["O", 0.915, 0.7662, 0.9655], ["O", 0.4025, 0.6117, 0.8543], ["Hf", 0.9379, 0.3484, 0.6804], ["O", 0.9654, 0.0674, 0.8788], ["O", 0.8624, 0.6283, 0.8073], ["O", 0.4681, 0.8558, 0.8445], ["O", 0.555, 0.0604, 0.5663], ["Hf", 0.0078, 0.6255, 0.7033], ["O", 0.1085, 0.9793, 0.7652], ["O", 0.3008, 0.3038, 0.4721], ["O", 0.9721, 0.9827, 0.4782], ["O", 0.4379, 0.4542, 0.604], ["O", 0.5142, 0.6473, 0.5432], ["O", 0.2596, 0.7614, 0.8095], ["O", 0.6577, 0.1283, 0.6493], ["Hf", 0.2249, 0.2719, 0.8431], ["O", 0.4217, 0.7019, 0.9397], ["O", 0.8002, 0.8541, 0.9006], ["O", 0.8744, 0.6824, 0.5544], ["La", 0.6652, 0.9138, 0.8475], ["La", 0.291, 0.7998, 0.8833], ["La", 0.947, 0.3318, 0.7935], ["La", 0.8412, 0.7176, 0.6225], ["La", 0.0108, 0.9819, 0.6952], ["O", 0.7139, 0.2045, 0.4646], ["La", 0.5064, 0.6553, 0.6191], ["O", 0.3944, 0.3094, 0.874], ["Hf", 0.7679, 0.5239, 0.8535], ["O", 0.2705, 0.478, 0.9482], ["O", 0.041, 0.8559, 0.8417], ["La", 0.8673, 0.2385, 0.5193], ["La", 0.3455, 0.1055, 0.5992], ["O", 0.7845, 0.756, 0.4773], ["O", 0.824, 0.667, 0.7102], ["O", 0.3683, 0.8625, 0.4458], ["O", 0.7259, 0.4206, 0.7986], ["O", 0.4741, 0.5427, 0.7697], ["La", 0.6519, 0.3459, 0.6239], ["La", 0.533, 0.2129, 0.5076], ["Hf", 0.7438, 0.704, 0.9327], ["Hf", 0.9901, 0.0257, 0.8156], ["O", 0.3889, 0.7609, 0.7438], ["La", 0.4414, 0.1366, 0.9101], ["O", 0.8782, 0.9709, 0.6299], ["O", 0.3133, 0.4155, 0.7055], ["O", 0.6075, 0.7911, 0.9834], ["Hf", 0.8176, 0.7893, 0.7629], ["O", 0.5331, 0.5754, 0.6863], ["O", 0.5127, 0.4417, 0.4795], ["Hf", 0.4556, 0.709, 0.8033], ["O", 0.7506, 0.3569, 0.6946], ["O", 0.923, 0.4258, 0.5428], ["O", 0.8797, 0.619, 0.9012], ["Hf", 0.2059, 0.823, 0.7499], ["O", 0.5416, 0.2037, 0.7463], ["O", 0.0098, 0.7672, 0.7509], ["Hf", 0.999, 0.0322, 0.5866], ["O", 0.1313, 0.1354, 0.4453], ["O", 0.6953, 0.555, 0.6053], ["O", 0.6924, 0.5465, 0.9635], ["Hf", 0.9856, 0.8088, 0.8981], ["La", 0.79, 0.2077, 0.8887], ["La", 0.345, 0.214, 0.7255], ["O", 0.0001, 0.1749, 0.9617], ["O", 0.3975, 0.9021, 0.9832], ["La", 0.5397, 0.3047, 0.8149], ["O", 0.65, 0.6518, 0.8835], ["La", 0.3494, 0.4594, 0.5347], ["O", 0.8928, 0.3928, 0.8666], ["O", 0.8475, 0.1529, 0.8038], ["O", 0.1372, 0.0287, 0.6272], ["La", 0.6807, 0.525, 0.7364], ["O", 0.2231, 0.8942, 0.6932], ["O", 0.1303, 0.432, 0.8342], ["O", 0.1331, 0.2772, 0.9005], ["O", 0.183, 0.637, 0.732], ["O", 0.0908, 0.1862, 0.8116], ["O", 0.6414, 0.7521, 0.7852], ["O", 0.8242, 0.068, 0.5587], ["O", 0.0596, 0.877, 0.5645], ["La", 0.0625, 0.47, 0.912], ["O", 0.0432, 0.2075, 0.5655], ["La", 0.9916, 0.7748, 0.5049], ["O", 0.1156, 0.9052, 0.9252], ["Hf", 0.2857, 0.4167, 0.6411], ["O", 0.8726, 0.3088, 0.6218], ["O", 0.2572, 0.0897, 0.8737], ["La", 0.7233, 0.5473, 0.5324], ["O", 0.1129, 0.3339, 0.6504], ["O", 0.6975, 0.0924, 0.9429], ["O", 0.1982, 0.712, 0.4779], ["O", 0.6331, 0.6124, 0.4423], ["O", 0.3659, 0.2456, 0.6494], ["Hf", 0.0246, 0.3787, 0.5916], ["La", 0.201, 0.8061, 0.6258], ["O", 0.6784, 0.3275, 0.5478], ["La", 0.0811, 0.6326, 0.813], ["O", 0.5151, 0.0119, 0.4782], ["Hf", 0.7052, 0.0169, 0.6036], ["O", 0.1129, 0.669, 0.8866], ["O", 0.968, 0.5282, 0.6486], ["O", 0.3041, 0.6121, 0.6532], ["O", 0.9773, 0.4592, 0.7317], ["O", 0.1915, 0.4606, 0.5838], ["O", 0.8811, 0.3745, 0.9801], ["O", 0.8368, 0.9144, 0.8068], ["O", 0.6457, 0.3968, 0.877], ["O", 0.2584, 0.0905, 0.9598], ["Hf", 0.1158, 0.0973, 0.9167], ["O", 0.8641, 0.3775, 0.4459], ["La", 0.7267, 0.1342, 0.7217], ["La", 0.5142, 0.8575, 0.5366], ["O", 0.4888, 0.2833, 0.9616], ["O", 0.9411, 0.1899, 0.7116], ["O", 0.1041, 0.6215, 0.9831], ["O", 0.3773, 0.2549, 0.553]]}, "definitions": "The barrier for holes is the channel's valence edge less the insulator's, and that for electrons is the insulator's conduction edge less the channel's. By our own rule, the glass's valence edge passes over one filled level for every 20 anions, which in oxides usually puts it 0.2 to 0.7 eV under the highest, and with nitrogen can put it further. Its conduction edge passes over up to as many empty levels that are spread over fewer than ten atoms.", "run_times": ["r²SCAN and HSE06 on the channel's crystal in our DFT code (8 atoms): 120 s on 16 vCPUs (Intel Xeon).", "melt, quench and vibrations of the glass with PET-MAD, 6 runs (100 atoms): 1,805 to 3,463 s each on 4 vCPUs (AMD EPYC).", "r²SCAN relaxation of the glass in our DFT code, 6 runs (100 atoms): 272 to 474 s each on 16 vCPUs (AMD EPYC, Intel Xeon).", "levels of the glass in our DFT code, once with HSE06 and twice with dielectric-dependent PBE0, 6 runs (100 atoms): 453 to 999 s each on 16 vCPUs (AMD EPYC, Intel Xeon).", "melt and quench of the insulator on the channel with PET-MAD, 10 runs (212 atoms): 571 to 1,368 s each on 16 vCPUs (AMD EPYC, Intel Xeon).", "r²SCAN relaxation of the stack in our DFT code, 10 runs (212 atoms): 209 to 742 s each on 16 vCPUs (AMD EPYC, Intel Xeon)."]}